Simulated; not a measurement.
{"formula": "Ta2Ni3Se8", "space_group": "Pbam", "property": "large polarons", "method": {"name": "r²SCAN, by Fröhlich's model and Feynman's solution of it, from the band masses, the Born charges and the vibrations at Γ", "program": "dft", "known_error": "In our tests on six simple semiconductors and halides, the electrons' coupling lay within 20% of the value that follows from measurements in five (listed by Devreese, arXiv:cond-mat/0004497) and was half of it in CuCl (whose measured phonon we took from memory), and holes, edges of d or f bands and compounds of Pb, Bi or Po weren't tested."}, "notes": ["Spin–orbit coupling is left out. Where an edge is made of the levels of Ta or Se, other than s levels, it can change that carrier's mass severalfold, and the other values change with the mass.", "Masses are in electron masses, at the polar phonons' energy from each band edge, and α is the Fröhlich coupling. The model leaves out short-range forces, which can trap a carrier whatever its α.", "Here k is in the reciprocal vectors of the cell that is given."], "caution": "Some of these results are doubtful; see the notes after them.", "values": {"electron_frohlich_coupling": null, "electron_polaron_binding_meV": null, "electron_polaron_mass_m_e": null, "hole_frohlich_coupling": null, "hole_polaron_binding_meV": null, "hole_polaron_mass_m_e": null, "mean_longitudinal_polar_phonon_meV": 17}, "structure": {"cell": {"a": 10.811, "b": 14.972, "c": 3.47}, "sites": [["Ni", "2a", 0, 0, 0], ["Ni", "4g", 0.1502, 0.2718, 0], ["Ta", "4h", 0.19, 0.8743, 0.5], ["Se", "4g", 0.0145, 0.8445, 0], ["Se", "4g", 0.2145, 0.0013, 0], ["Se", "4h", 0.075, 0.3638, 0.5], ["Se", "4h", 0.2308, 0.7081, 0.5]], "relaxed_in": "r²SCAN", "starting_structure": "a calculated one from the Materials Project"}, "ground_state": {"method": "r²SCAN", "program": "dft", "energy_above_hull_meV_per_atom": 0, "magnetic_order": "none"}, "notes_on_the_results": {"notes": ["ε∞ is 14.54 and ε₀ is 16.3, and 1/ε∞ − 1/ε₀, as a mean over directions, is 0.00734. The longitudinal polar modes that screen most lie between 10 and 29 meV.", "Electrons, at Γ: the conductivity mass is 0.54, and α uses ⟨√m⟩² = 0.59. Summed over the polar modes, α is 0.16, and with a mean phonon of 17 meV the length √(ħ/2mω) is 19.4 Å. The polaron is bound by 2.8 meV, and its mass is 0.56. With the band's anisotropy, the coupling is taken to add to the polaron's mass as α = 0.18 would in a round band. None of these numbers for the electrons counts as a value, since in r²SCAN another valley at a point near k = (0, 0, 0.23), or a flat stretch of the band, lies within 0.05 eV of their edge, and the model leaves that out.", "Holes, at a point near k = (0.4, 0.04, 0.08): the conductivity mass is 0.26, and α uses ⟨√m⟩² = 1.3. Summed over the polar modes, α is 0.24, and with a mean phonon of 17 meV the length √(ħ/2mω) is 12.9 Å. The polaron is bound by 4.1 meV, and its mass is 0.26. With the band's anisotropy, the coupling is taken to add to the polaron's mass as α = 0.09 would in a round band. None of these numbers for the holes counts as a value, since in some directions their band turns back short of the energy at which its mass is fitted, which can make the conductivity mass several times too light, and since in r²SCAN another valley at Γ, or a flat stretch of the band, lies within 0.05 eV of their edge, and the model leaves that out.", "With so narrow a calculated gap, ε∞ and a light band's mass can be far off, and the polarons' values with them.", "The remaining notes are on the crystal's structure and ground state.", "At its size, the gap in r²SCAN is typically 20 to 40% too narrow, by our tests, and can be under half the real one."]}, "run_times": {"this_property": ["r²SCAN DFPT Γ-point phonons, permittivity and Born charges with their ground state (26 atoms, 72 k-points, further k-points of its own for the field's response): 7.3 min on 16 vCPUs (AMD EPYC).", "r²SCAN single point with band energies, 9 runs (26 atoms, 60 k-points): from 9 s (bands at 1 k-point) to 2.2 min (bands at 393 k-points) on 16 vCPUs, summing to 4.9 min.", "Together these used 3.2 vCPU-hours."]}}